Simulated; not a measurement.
{"formula": "Ca2Al3O5(OH)3", "space_group": "Cmce", "property": "effective masses", "method": {"name": "r²SCAN without spin–orbit coupling or phonons, as the bare bands' conductivity masses, averaged over each edge's carriers at 300 K", "program": "The DFT code and BoltzTraP2 26.3.1", "known_error": "We have no test on bands as narrow as its holes', whose masses depend strongly on the functional, and whose real carriers often hop as small polarons, while in our tests the electrons' masses of 12 semiconductors were 8% off HSE06's."}, "notes": ["A carrier's mass is the harmonic mean over directions.", "The distance to the next band is the least at one k-point, among the states within 0.1 eV of the edge.", "A density-of-states mass gives the effective density of states at 300 K, and can lie under the conductivity mass where a band isn't parabolic.", "Coordinates of k are in the reciprocal axes of the conventional cell.", "The remaining notes are on the crystal's structure and ground state.", "The gap in r²SCAN is typically 20 to 30% too narrow, by our tests."], "structure": {"cell": {"a": 12.811, "b": 8.846, "c": 12.391}, "sites": [["Ca", "8d", 0.1417, 0, 0], ["Ca", "8f", 0, 0.2135, 0.3499], ["Al", "8e", 0.25, 0.1125, 0.25], ["Al", "16g", 0.1228, 0.1355, 0.6295], ["O", "8f", 0, 0.0334, 0.8888], ["O", "8f", 0, 0.0514, 0.6458], ["O", "16g", 0.1301, 0.2228, 0.4982], ["O", "16g", 0.1382, 0.2217, 0.225], ["O", "16g", 0.221, 0.0046, 0.3668], ["H", "8f", 0, 0.0131, 0.1813], ["H", "16g", 0.1729, 0.1582, 0.4514]], "relaxed_in": "r²SCAN", "starting_structure": "a calculated one from the Materials Project"}, "values": {"electron_mass_mₑ": 0.45, "electron_masses_by_direction_mₑ": {"along b": 0.44, "along c": 0.44, "along a": 0.46}, "electron_density_of_states_mass_mₑ": 0.44, "effective_density_of_conduction_states_at_300_K_per_cm3": 7.4e+18, "conduction_bottom_at": "Γ", "distance_to_the_next_conduction_band_eV": 1.07, "hole_mass_mₑ": 8.1, "hole_masses_by_direction_mₑ": {"along a": 6.5, "along b": 7.2, "along c": 13}, "hole_density_of_states_mass_mₑ": 5.9, "effective_density_of_valence_states_at_300_K_per_cm3": 3.6e+20, "valence_top_at": "zone-boundary point k = (1, 0, 0)", "distance_to_the_next_valence_band_eV": 0.0}, "ground_state": {"method": "r²SCAN", "program": "dft", "energy_above_hull_meV_per_atom": 0, "magnetic_order": "none"}, "run_times": {"this_property": ["r²SCAN single point with band energies, 5 runs (64 atoms, 18 k-points): from 20 s (bands at 24 k-points) to 87 s (bands at 151 k-points) on 16 vCPUs (AMD EPYC), summing to 5.8 min.", "BoltzTraP2, band interpolation and Boltzmann transport (64 atoms, 14 bands, 253 irreducible k-points): 4 s on 4 vCPUs (AMD EPYC).", "Together these used 93 vCPU-minutes."]}}